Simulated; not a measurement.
{"formula": "MnSn2", "space_group": "I4/mcm", "property": "electric field gradients and quadrupole couplings", "method": {"name": "r²SCAN", "program": "dft", "known_error": "In our tests on 74 crystals, none a known magnet or with a U, 83 quadrupole couplings lay typically 10% from the measured ones, but small ones can be far off, and in four salts with nearly degenerate d orbitals Fe's Mössbauer splittings were mostly 1.6 to 3 times too large."}, "notes": ["The gradients are for atoms at rest. Vzz is the tensor's principal value of largest size. A coupling is the size of eQVzz/h, for the isotope's tabulated quadrupole moment Q (Stone, IAEA, INDC(NDS)-0833, 2021).", "Spin–orbit coupling is left out, which can move the gradients at and beside Sn. In our tests it moved some heavy elements' by next to nothing, and Bi's in Bi₂Se₃ by over half.", "The remaining notes are on the crystal's structure and ground state.", "r²SCAN puts grey tin, the reference for Sn, about 0.1 eV per atom too far below white tin, the metal (against the real difference in Mehl et al., arXiv:2010.07168). So a metal's formation energy can be about 0.1 eV too high for each Sn atom, as our fit to measured intermetallics also finds, with a wide scatter. That changes its energy above the hull only where elemental Sn is a competing phase.", "r²SCAN can give a metal moments that are too large, or that the real one lacks, and can choose the wrong order.", "r²SCAN's large moments on Mn made several metals' volumes over 5% too large in our tests."], "caution": "Some of these results are doubtful; see the notes after them.", "values": {"sites": {"Mn": {"Vzz_1e21_V_per_m2": -2.76, "asymmetry": 0.0, "Vzz_axis": "along c (towards a neighbouring Mn)", "isotope": "55Mn", "quadrupole_coupling_size_MHz": 22.0, "highest_NQR_line_MHz": 6.6}, "Sn": {"Vzz_1e21_V_per_m2": -15.2, "asymmetry": 0.93}}}, "structure": {"cell": {"a": 6.734, "c": 5.577}, "sites": [["Mn", "4a", 0, 0, 0.25], ["Sn", "8h", 0.1656, 0.6656, 0]], "relaxed_in": "r²SCAN", "starting_structure": "a measured one from the Crystallography Open Database"}, "ground_state": {"method": "r²SCAN", "program": "dft", "energy_above_hull_meV_per_atom": 49, "magnetic_order": "antiferromagnetic"}, "notes_on_the_results": {"notes": ["By Löwdin's projections, Mn's d orbitals hold 5.71 electrons, and dxy + dx²−y² − (dxz + dyz)/2 − dz² is −0.05, with z along the axis of Vzz. These counts move charge from anions to cations, so they compare only between sites with like neighbours, and to about 0.03 electron. A positive imbalance makes Vzz more positive, but uneven p orbitals, which aren't counted, often outweigh it.", "At Sn, a coarser mesh of k-points may change the gradient by up to a quarter, or by 0.04 × 10²¹ V/m² where it is small.", "The gradients are those of the magnetic state, whose order, uneven filling of the orbitals or slight distortion can give a site a gradient or an asymmetry that the structure's symmetry forbids. Where it makes a site's atoms differ, the largest is given. Vzz runs from −15.2 to −14.6 at Sn. An NQR line leaves out the hyperfine field of that order, which would split it.", "Where the asymmetry is near 1, Vzz's sign and axis say little.", "The remaining notes are on the crystal's structure and ground state.", "Its volume ends 6% larger than in the measured structure from which it began, which is beyond the usual error.", "In its magnetic order, a distortion shifts atoms by up to 0.03 Å, which is averaged out in the structure that is given."]}, "run_times": {"this_property": ["r²SCAN single point with electric field gradients, 2 runs (24 atoms, spin-polarised): 27 s (192 k-points) and 39 s (384 k-points) on 16 vCPUs (AMD EPYC).", "r²SCAN single point (24 atoms, 192 k-points, spin-polarised): 24 s on 16 vCPUs (AMD EPYC).", "Together these used 24 vCPU-minutes."]}}